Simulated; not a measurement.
{"formula": "MgRh14Ir", "space_group": "P4/mmm", "property": "orbital make-up of the electronic states", "method": {"name": "r²SCAN, with Löwdin's projections of the states", "program": "our DFT code", "known_error": "In our tests on 61 crystals, our DFT code and VASP agreed within 0.05 eV on a centre and 1 point on a share nine times in ten, but another choice of orbitals often changes a share by 10 to 60% of itself, and typically moves a centre by 0.1 eV, or by 0.3 for an early metal's d and 0.7 for a metal's p."}, "notes": ["Our DFT code projects the states on free atoms' orbitals, made orthogonal by Löwdin's method, and our own script averages over energy, so counts and shares are approximate.", "A shell's centre is the mean energy of the middle 80% of its filled states, over all its element's atoms, and its marks are the means around their 10% and 90% points. Its count includes its share of the bonds, so a formally empty shell has one too.", "Energies are from the Fermi level, and states are counted down to −12 eV. A shell may have gaps between its marks, so its centre is a mean and needn't be a level. Weight in a distant band can pull a mark far out, and the centre too.", "Densities of states are of both spins, and are converged to about 5%, except beside narrow peaks and in dips. Those at the Fermi level are averaged over about 0.1 eV, so beside a steep edge they take in its tail.", "The rest of the states lies in shells that aren't named, such as most elements' outer s, or in no orbital, as between the atoms. Most metals' empty p shells aren't projected on, so their neighbours' counts and shares take in part of that weight.", "These states are calculated without spin–orbit coupling, which would split Ir 5d."], "structure": {"cell": {"a": 5.383, "c": 7.642}, "sites": [["Mg", "1a", 0, 0, 0], ["Rh", "1b", 0, 0, 0.5], ["Rh", "1d", 0.5, 0.5, 0.5], ["Rh", "2e", 0, 0.5, 0.5], ["Rh", "2f", 0, 0.5, 0], ["Rh", "8r", 0.2522, 0.2522, 0.2526], ["Ir", "1c", 0.5, 0.5, 0]], "relaxed_in": "r²SCAN", "starting_structure": "a calculated one from the Alexandria database"}, "values": {"filled_shells": {"Rh 4d": {"electrons_per_atom": 8.2, "centre_eV": -3.03, "lower_mark_eV": -5.5, "upper_mark_eV": -0.7}, "Ir 5d": {"electrons_per_atom": 7.8, "centre_eV": -3.59, "lower_mark_eV": -5.8, "upper_mark_eV": -0.8}}, "states_at_the_fermi_level_per_eV_per_atom": 1.06, "mean_states_per_eV_per_atom_in_ranges_from_the_fermi_level": {"−1.5 to 0 eV": 1.27, "−0.3 to 0 eV": 1.06, "0 to 0.3 eV": 1.21, "0 to 1.5 eV": 0.96}, "shares_at_the_fermi_level_percent": {"Rh 4d": 89, "Ir 5d": 5, "the rest": 6}, "states_at_the_fermi_level_per_eV_per_atom_of_its_element": {"Rh 4d": 1.08, "Ir 5d": 0.9}}, "ground_state": {"method": "r²SCAN", "program": "our DFT code", "energy_above_hull_meV_per_atom": 17, "magnetic_order": "none"}, "notes_on_the_results": {"notes": ["Within 1.5 eV of the Fermi level the density of states, per eV and atom and averaged over about 0.1 eV, is highest (1.57) at −1.20 eV. Within 1.5 eV of the Fermi level it is lowest (0.27) at +1.25 eV."]}, "run_times": {"this_property": ["Our DFT code, r²SCAN single point with density of states (16 atoms, 245 k-points, 1,296-point k-mesh for the density of states): 33 s on 16 vCPUs (Intel Xeon)."]}}